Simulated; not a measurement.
{"formula": "Rh3Be5", "space_group": "Cmmm", "property": "optical response and colour of a metal", "method": {"name": "r²SCAN", "program": "dft", "known_error": "In our tests on 21 metals, its reflectance near 633 nm missed the measured one by 4 percentage points in the median, but by 19 to 28 in copper, TiN and AuAl₂, and in an earlier test by 38 in VN."}, "notes": ["The spectrum is that of independent particles, without local fields or spin–orbit coupling. The free electrons' damping isn't calculated, but taken as 0.1 eV. The transitions between bands are smeared by 0.1 eV, and their lifetimes, which would smooth peaks and dips, are left out.", "A reflectance is a flat surface's at normal incidence, and the colour is that of its mirror reflection in daylight. They and ε are means over polarisations. The film is free-standing and has that mean ε, and the sunlight is AM1.5G. The sphere is far smaller than the wavelength, and a value for a range is a mean over photon energy.", "The lowest plasmon is taken as the first energy at which ε₁ rises through zero with an ε₂ under 2, or under 5 if that zero is sharp. The strongest peak of energy loss can lie far higher. Over 8 eV ε₁ often grazes zero, so the plasmon can be many eV wide, and another zero could have counted. Its energy hasn't been tested against measurement."], "structure": {"cell": {"a": 5.642, "b": 7.391, "c": 3.829}, "sites": [["Rh", "2a", 0, 0, 0], ["Rh", "4j", 0, 0.2802, 0.5], ["Be", "2b", 0.5, 0, 0], ["Be", "4e", 0.25, 0.25, 0], ["Be", "4h", 0.2149, 0, 0.5]], "relaxed_in": "r²SCAN", "starting_structure": "a calculated one from the Alexandria database"}, "values": {"unscreened_plasma_energy_of_free_electrons_eV": 4.65, "least_unscreened_plasma_energy_over_polarisations_eV": 3.79, "polarisation_of_plasmon_and_onset": "along c", "lowest_plasmon_eV": 23.2, "interband_onset_eV": null, "reflectance_percent": {"450 nm": 51, "550 nm": 52, "633 nm": 56, "650 nm": 56}, "permittivity_at_633_nm": {"ε1": -0.75, "ε2": 22}, "interband_ε2": {"0.5 eV": 22, "0.75 eV": 29, "1 eV": 27, "1.25 eV": 30, "1.5 eV": 30, "2 eV": 21, "3 eV": 16, "5 eV": 6.5}, "plasmonic_quality_−ε1/ε2_at_633_nm": 0.03, "colour_CIELAB": {"L*": 78, "a*": 2, "b*": 2, "C*": 3}, "sunlight_absorbed_by_an_opaque_piece_percent": 42, "daylight_through_a_10_nm_film_percent": 23, "width_of_hyperbolic_range_eV": 0.0, "absorption_of_a_small_sphere_in_water_um2_per_um3": {"400 to 700 nm": 14, "700 to 1350 nm": 4.6}, "mean_interband_ε2_from_800_to_2500_nm": 28}, "ground_state": {"method": "r²SCAN", "program": "dft", "energy_above_hull_meV_per_atom": 0, "magnetic_order": "none"}, "notes_on_the_results": {"notes": ["The free electrons' plasma energy is 4.65 eV (3.8 along a, 3.9 along b and 6.0 along c). The plasmon is given for light polarised along c, where the crystal conducts best. That polarisation's ε₁ first rises through zero at 2.35 eV, but with an ε₂ of 16 that is too damped to count as a plasmon. The lowest zero that is sharp, or has little loss, is the plasmon at 23.20 eV.", "Up to 8 eV, the mean ε₂ of the transitions between bands has a local peak of 30 at 1.4 eV. For light polarised along c, the ε₂ of the transitions between bands is already over 1 at 0.3 eV, the lowest energy that is looked at, so no onset is given. A clear window, in which it stays under 1 just above the plasmon, is looked for only where the plasmon lies under 5 eV.", "At 633 nm, by axis, ε is −0.74 + 27i along a, 0.58 + 22i along b and −2.1 + 18i along c. Depending on the polarisation, it reflects 59% along a, 55% along b and 54% along c, a contrast of 5 points.", "The absorption of a small sphere of it in water has no strong, clear peak between 0.5 and 5 eV, but rises to 68 μm² per μm³ by 5 eV. The sphere's plasmon needs ε₁ near −3.5 and a small ε₂.", "From 0.55 eV to 3.10 eV, ε₁ is negative for one polarisation and positive for another, and that is the widest of several such stretches. But to count as hyperbolic it has to be larger in size than ε₂ in both, and no such range is 0.05 eV wide. Within that stretch it comes nearest at 1.04 eV, where ε is 16 + 42i along a, 11 + 19i along b and −14 + 25i along c."]}, "run_times": {"this_property": ["r²SCAN single point with independent-particle optics (8 atoms, 768 k-points, 384-point k-mesh for the optics, 76 bands, k·p interpolation between the k-points): 25 s on 4 vCPUs (AMD EPYC)."]}}